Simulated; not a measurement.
{"formula": "NiRh2F11", "space_group": "Iba2", "property": "electric field gradients and quadrupole couplings", "method": {"name": "r²SCAN+U+rVV10 (U = 2.4 eV on Ni)", "program": "our DFT code", "known_error": "In our tests on 74 crystals, none a known magnet or with a U, 83 quadrupole couplings lay typically 10% from the measured ones, but small ones can be far off, and in four salts with nearly degenerate d orbitals Fe's Mössbauer splittings were mostly 1.6 to 3 times too large."}, "notes": ["The gradients are for atoms at rest. Vzz is the tensor's principal value of largest size. A coupling is the size of eQVzz/h, for the isotope's tabulated quadrupole moment Q (Stone, IAEA, INDC(NDS)-0833, 2021). A site's number counts its element's sites in the structure's order.", "The gradient at Ni is less sure than the known error says. In our repeats of gradients over 0.3 × 10²¹ V/m² that passed our other checks, our DFT code's and VASP's sizes differed by over a quarter at 17 of 48 sites of Ni and 12 of 44 of Ir, against 4% of all others.", "The gradients are those of the magnetic state, whose order, uneven filling of the orbitals or slight distortion can give a site a gradient or an asymmetry that the structure's symmetry forbids. Where it makes a site's atoms differ, the largest is given. An NQR line leaves out the hyperfine field of that order, which would split it.", "The remaining notes are on the crystal's structure and ground state.", "r²SCAN+U+rVV10 can choose the wrong magnetic order, or give one to a crystal that really has none.", "With a U, an order of the d orbitals can distort a crystal far more than it really does."], "caution": "The crystal's structure or ground state is in some doubt; see the notes after the results.", "values": {"sites": {"Ni": {"Vzz_1e21_V_per_m2": 4.34, "asymmetry": 0.7, "Vzz_axis": "at 75° to its shortest bond (to F)", "isotope": "61Ni", "quadrupole_coupling_size_MHz": 17.0, "highest_NQR_line_MHz": 9.17}, "Rh": {"Vzz_1e21_V_per_m2": 12.4, "asymmetry": 0.53}, "F1": {"Vzz_1e21_V_per_m2": 15.9, "asymmetry": 0.39}, "F2": {"Vzz_1e21_V_per_m2": 19.7, "asymmetry": 0.48}, "F3": {"Vzz_1e21_V_per_m2": 18.3, "asymmetry": 0.33}, "F4": {"Vzz_1e21_V_per_m2": 18.7, "asymmetry": 0.54}, "F5": {"Vzz_1e21_V_per_m2": 18.9, "asymmetry": 0.15}, "F6": {"Vzz_1e21_V_per_m2": 13.3, "asymmetry": 0.41}}}, "structure": {"cell": {"a": 7.462, "b": 10.775, "c": 9.412}, "sites": [["Ni", "4a", 0, 0, 0], ["Rh", "8c", 0.1902, 0.4073, 0.1899], ["F", "4b", 0, 0.5, 0.2904], ["F", "8c", 0.0471, 0.3854, 0.0342], ["F", "8c", 0.1109, 0.2626, 0.2698], ["F", "8c", 0.1201, 0.1617, 0.5786], ["F", "8c", 0.1511, 0.0714, 0.8511], ["F", "8c", 0.2037, 0.0576, 0.1238]], "relaxed_in": "r²SCAN+U+rVV10 (U = 2.4 eV on Ni)", "starting_structure": "a calculated one from the Alexandria database"}, "ground_state": {"method": "r²SCAN+U+rVV10", "program": "our DFT code", "energy_above_hull_meV_per_atom": 83, "magnetic_order": "ferromagnetic", "kind_of_order_is_decided_in_this_method": false}, "notes_on_the_results": {"notes": ["By Löwdin's projections, Ni's d orbitals hold 8.14 electrons, and dxy + dx²−y² − (dxz + dyz)/2 − dz² is +0.04, with z along the axis of Vzz. These counts move charge from anions to cations, so they compare only between sites with like neighbours, and to about 0.03 electron. A positive imbalance makes Vzz more positive, but uneven p orbitals, which aren't counted, often outweigh it.", "The remaining notes are on the crystal's structure and ground state.", "The crystal's relaxation began in space group Ibam with 28 atoms in the primitive cell, and didn't keep that symmetry.", "The magnetic order is undecided, since an order that lay near or below parallel spins in rougher runs has no final run on this structure.", "The electrons with a U may settle in several states, and this is the lowest that a search found in this cell.", "The crystal has moments on Rh, which has no U, and in our tests on such compounds so narrow a gap in r²SCAN+U+rVV10 was typically a seventh of HSE06's.", "The ground state leaves out spin–orbit coupling, which is strong on Rh, and can change or remove the moments, and with them the order and any gap."]}, "run_times": {"this_property": ["Our DFT code, r²SCAN+U+rVV10 single point with electric field gradients (56 atoms, 128 k-points, spin-polarised): 11 min on 16 vCPUs (AMD EPYC).", "Our DFT code, r²SCAN+U+rVV10 single point (56 atoms, 128 k-points, spin-polarised): 15 min on 16 vCPUs (AMD EPYC).", "Together these used 6.8 vCPU-hours."]}}